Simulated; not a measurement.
{"series": "Mo(PhEt)2* + O* → Mo(cyclo[C(CHCH3)CHCHCHCHCH])(PhEt)* + OH* (PhEt is ethylbenzene, C8H10), on the clean faces of conductors", "what_changes": "the face", "about": "These values are gathered from the members' own records, and the series may have further members that aren't given here. A pair of members is compared in the methods that have both. The methods disagree on it if two put it in opposite orders, each by more than any stated margin, and it's otherwise too close to tell if one is within that margin. Signs are counted likewise. A percentage is null where the mean size is within the margin. Agreement between methods doesn't show that they're right.", "quantities": [{"quantity": "the reaction's energy, in eV", "methods_and_checks": ["Plane-wave PAW DFT. rev-vdW-DF2 made the structures and vibrations, from starts that learned potentials proposed, and r²SCAN+rVV10, optB88-vdW and RPBE are single points on those structures. optB88-vdW is close kin to rev-vdW-DF2, so their agreement shows little, and RPBE has no dispersion, so it binds large fragments too weakly. A star marks what is adsorbed. Each fragment is alone in its cell on a clean face, where a film that grows is crowded and rough. Energies are electronic, with no zero-point energy unless they say so. Against 9 binding energies of H, O and small molecules on Ru, Rh and Ir, derived from measurements, the mean absolute error was 0.33 eV (29% of the mean size) in rev-vdW-DF2, 0.49 (43%) in r²SCAN+rVV10, 0.33 (29%) in optB88-vdW and 0.29 (25%) in RPBE. In rev-vdW-DF2, all of them were too strong. RPBE's error is mostly that of NH₃ and two alkanes, which it binds too weakly or not at all. In rev-vdW-DF2, 7 differences between them of over 0.2 eV (0.61 on average) were 25% off, and 100% had the right sign. So rev-vdW-DF2 missed our pass mark (0.2 eV and 25%, with differences under 50% off and 85% right in sign). Trends between faces are barely tested. No measured case had a halogen, a precursor or a large ligand, or was on Mo or a compound. In all 26 whole reactions that were checked against tabulated enthalpies (of metal halides, carbonyls and RuO₄), all four methods put the way from the gaseous precursor to the film too far uphill, by a mean 1.6 to 1.9 eV a molecule (47% to 57% of the mean size). Their spread doesn't show this error, and how it's shared among the steps is unknown."], "members": [{"member": "Mo(110)", "note": "Mo(PhEt)2* is taken as it lands from the gas, with no full bond from its Mo to the slab. A form with one may be much lower, and may be the one in which it lands on another face. Mo(cyclo[C(CHCH3)CHCHCHCHCH])(PhEt)* has a ring that lies on the slab, and holds its Mo by only one carbon, so it's well on the way to splitting.", "rev-vdW-DF2": -2.42, "r²SCAN+rVV10": -2.69, "optB88-vdW": -2.09, "RPBE": -1.07}, {"member": "Mo(111)", "note": "Mo(PhEt)2* has a ring that lies on the slab, and holds its Mo by only one carbon, so it's well on the way to splitting. Mo(cyclo[C(CHCH3)CHCHCHCHCH])(PhEt)* has a ring that lies on the slab, and holds its Mo by only one carbon, so it's well on the way to splitting.", "rev-vdW-DF2": -2.72, "r²SCAN+rVV10": -3.04, "optB88-vdW": -2.51, "RPBE": -2.46}, {"member": "Mo(321)", "note": "Mo(PhEt)2* has a ring that lies on the slab, and holds its Mo by only one carbon, so it's well on the way to splitting. Mo(cyclo[C(CHCH3)CHCHCHCHCH])(PhEt)* has a ring that lies on the slab, and holds its Mo by only one carbon, so it's well on the way to splitting. ", "rev-vdW-DF2": 0.02, "r²SCAN+rVV10": -0.09, "optB88-vdW": 0.1, "RPBE": 0.56}], "agreement": {"margin": 0.05, "all methods but RPBE": {"on_each_member's_sign": {"agree": 2, "disagree": 1}, "on_each_pair's_order": {"agree": 3, "disagree": 0}}, "all methods": {"on_each_member's_sign": {"agree": 2, "disagree": 1}, "on_each_pair's_order": {"agree": 3, "disagree": 0}}, "r²SCAN+rVV10 against rev-vdW-DF2": {"on_each_member's_sign": {"agree": 2, "disagree": 0, "too_close_to_tell": 1}, "on_each_pair's_order": {"agree": 3, "disagree": 0}, "mean_difference": -0.233, "mean_absolute_difference_as_percent_of_the_mean_size": 13.6, "mean_absolute_difference_in_changes_between_members_as_percent_of_their_mean_size": 7.7}, "optB88-vdW against rev-vdW-DF2": {"on_each_member's_sign": {"agree": 2, "disagree": 0, "too_close_to_tell": 1}, "on_each_pair's_order": {"agree": 3, "disagree": 0}, "mean_difference": 0.207, "mean_absolute_difference_as_percent_of_the_mean_size": 12.0, "mean_absolute_difference_in_changes_between_members_as_percent_of_their_mean_size": 9.1}, "RPBE against rev-vdW-DF2": {"on_each_member's_sign": {"agree": 2, "disagree": 0, "too_close_to_tell": 1}, "on_each_pair's_order": {"agree": 3, "disagree": 0}, "mean_difference": 0.717, "mean_absolute_difference_as_percent_of_the_mean_size": 41.7, "mean_absolute_difference_in_changes_between_members_as_percent_of_their_mean_size": 39.8}}}, {"quantity": "the barrier, as the rise from the reactants to the highest of them, the top and the products, in eV", "methods_and_checks": ["Plane-wave PAW DFT. rev-vdW-DF2 made the structures and vibrations, from starts that learned potentials proposed, and r²SCAN+rVV10, optB88-vdW and RPBE are single points on those structures. optB88-vdW is close kin to rev-vdW-DF2, so their agreement shows little, and RPBE has no dispersion, so it binds large fragments too weakly. A star marks what is adsorbed. Each fragment is alone in its cell on a clean face, where a film that grows is crowded and rough. Energies are electronic, with no zero-point energy unless they say so. Against 15 barriers of small molecules on Ru, Rh, Ir and NiAl, derived from measurements (three are those of functionals that match molecular beams, one of them RPBE), the mean absolute error was 0.41 eV (46% of the mean size) in rev-vdW-DF2, 0.50 (55%) in r²SCAN+rVV10, 0.35 (39%) in optB88-vdW and 0.16 (18%) in RPBE. On average rev-vdW-DF2 put the 7 from the gas 0.56 eV (77%) too low, the 5 splittings on the surface 0.29 eV (31%) too low and the 3 recombinations 0.28 eV (22%) too high. In rev-vdW-DF2, 29 differences between them of over 0.2 eV (0.87 on average) were 58% off, and 86% had the right sign. So rev-vdW-DF2 missed our pass mark (0.2 eV and 25%, with differences under 50% off and 85% right in sign). RPBE met it. Trends between faces are barely tested. No measured case had a halogen, a precursor or a large ligand, or was on Mo or a silicide. In all 26 whole reactions that were checked against tabulated enthalpies (of metal halides, carbonyls and RuO₄), all four methods put the way from the gaseous precursor to the film too far uphill, by a mean 1.6 to 1.9 eV a molecule (47% to 57% of the mean size). Their spread doesn't show this error, and how it's shared among the steps is unknown."], "members": [{"member": "Mo(110)", "note": "Mo(PhEt)2* is taken as it lands from the gas, with no full bond from its Mo to the slab. A form with one may be much lower, and may be the one in which it lands on another face. Mo(cyclo[C(CHCH3)CHCHCHCHCH])(PhEt)* has a ring that lies on the slab, and holds its Mo by only one carbon, so it's well on the way to splitting.", "rev-vdW-DF2": 1.31, "r²SCAN+rVV10": 1.37, "optB88-vdW": 1.42, "RPBE": 1.42}, {"member": "Mo(111)", "note": "Mo(PhEt)2* has a ring that lies on the slab, and holds its Mo by only one carbon, so it's well on the way to splitting. Mo(cyclo[C(CHCH3)CHCHCHCHCH])(PhEt)* has a ring that lies on the slab, and holds its Mo by only one carbon, so it's well on the way to splitting.", "rev-vdW-DF2": 0.71, "r²SCAN+rVV10": 0.67, "optB88-vdW": 0.8, "RPBE": 0.71}, {"member": "Mo(321)", "note": "Mo(PhEt)2* has a ring that lies on the slab, and holds its Mo by only one carbon, so it's well on the way to splitting. Mo(cyclo[C(CHCH3)CHCHCHCHCH])(PhEt)* has a ring that lies on the slab, and holds its Mo by only one carbon, so it's well on the way to splitting. ", "rev-vdW-DF2": 1.41, "r²SCAN+rVV10": 1.45, "optB88-vdW": 1.4, "RPBE": 1.76}], "agreement": {"margin": 0.05, "all methods but RPBE": {"on_each_member's_sign": {"agree": 3, "disagree": 0}, "on_each_pair's_order": {"agree": 2, "disagree": 0, "too_close_to_tell": 1}}, "all methods": {"on_each_member's_sign": {"agree": 3, "disagree": 0}, "on_each_pair's_order": {"agree": 2, "disagree": 0, "too_close_to_tell": 1}}, "r²SCAN+rVV10 against rev-vdW-DF2": {"on_each_member's_sign": {"agree": 3, "disagree": 0}, "on_each_pair's_order": {"agree": 3, "disagree": 0}, "mean_difference": 0.02, "mean_absolute_difference_as_percent_of_the_mean_size": 4.1, "mean_absolute_difference_in_changes_between_members_as_percent_of_their_mean_size": 14.3}, "optB88-vdW against rev-vdW-DF2": {"on_each_member's_sign": {"agree": 3, "disagree": 0}, "on_each_pair's_order": {"agree": 2, "disagree": 0, "too_close_to_tell": 1}, "mean_difference": 0.0633, "mean_absolute_difference_as_percent_of_the_mean_size": 6.1, "mean_absolute_difference_in_changes_between_members_as_percent_of_their_mean_size": 17.1}, "RPBE against rev-vdW-DF2": {"on_each_member's_sign": {"agree": 3, "disagree": 0}, "on_each_pair's_order": {"agree": 3, "disagree": 0}, "mean_difference": 0.153, "mean_absolute_difference_as_percent_of_the_mean_size": 13.4, "mean_absolute_difference_in_changes_between_members_as_percent_of_their_mean_size": 50.0}}}]}